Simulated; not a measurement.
{"formula": "YFe4B2", "space_group": "Cmmm", "property": "plasma frequency and Fermi velocity", "method": {"name": "r²SCAN", "program": "The DFT code and BoltzTraP2 26.3.1", "known_error": "In our tests on 28 metals, its plasma frequencies missed the measured ones by 13% in the median and were mostly too high, most of all in the magnets Fe and FeSn, at 1.7 and 2.6 times the measured."}, "notes": ["BoltzTraP2 interpolated the bands from 412 irreducible k-points. The sums over the Fermi surface are at 300 K, without spin–orbit coupling. The plasma frequency is Drude's, unscreened. All electrons are taken to have one mean free path λ, which isn't calculated. Correlations that make electrons heavier are left out.", "These are the figures of the magnetic order that is given, and can change much with that order.", "The remaining notes are on the crystal's structure and ground state.", "r²SCAN puts the magnetic metals Cr, Fe and Co too low in energy beside many of their compounds, so one that has been made can seem unstable, most of all where that element is among its competing phases.", "r²SCAN can give a metal moments that are too large, or that the real one lacks, and can choose the wrong order."], "values": {"plasma_frequency_eV": 3.68, "rms_fermi_velocity_1e5_m_per_s": 4.28, "resistivity_times_mean_free_path_1e-16_ohm_m2": 17.4, "lowest_plasma_frequency_eV": 3.11, "highest_plasma_frequency_eV": 3.98, "resistivity_times_mean_free_path_along_best_axis_1e-16_ohm_m2": 15.3, "resistivity_times_mean_free_path_along_worst_axis_1e-16_ohm_m2": 22.3, "spin_polarisation_of_current_percent": 15}, "structure": {"cell": {"a": 3.456, "b": 13.801, "c": 3.456}, "sites": [["Y", "2a", 0, 0, 0], ["Fe", "4i", 0, 0.3231, 0], ["Fe", "4j", 0, 0.1772, 0.5], ["B", "4j", 0, 0.4151, 0.5]], "relaxed_in": "r²SCAN", "starting_structure": "a calculated one from the Alexandria database"}, "ground_state": {"method": "r²SCAN", "program": "dft", "energy_above_hull_meV_per_atom": 111, "magnetic_order": "ferromagnetic"}, "notes_on_the_results": {"notes": ["The plasma frequency is 3.98 eV along c, 3.88 along a and 3.11 along b, with a root mean square of 3.68.", "The resistivity times λ is 15.3 × 10⁻¹⁶ Ω m² along c, 16.0 along a and 22.3 along b, with a harmonic mean of 17.4.", "The mean plasma frequency is 2.78 eV for the majority spin and 2.40 eV for the minority spin, which add in squares. In these sums the two spins have 0.12 and 0.21 states per eV and atom, with root-mean-square velocities of 5.40 and 3.50 × 10⁵ m/s. With one relaxation time, the current's spin polarisation is 15%, in favour of the majority spin."]}, "run_times": {"this_property": ["r²SCAN single point with band energies, 3 runs (7 atoms, 1,188 k-points, spin-polarised): from 10 s (bands at 412 k-points) to 20 s (bands at 320 k-points) on 16 vCPUs (AMD EPYC), summing to 41 s.", "BoltzTraP2, band interpolation and Boltzmann transport, 2 runs (7 atoms): 7 s (11 bands, 172 irreducible k-points) and 9 s (12 bands, 412 irreducible k-points) on 4 vCPUs (Intel Xeon).", "Together these used 12 vCPU-minutes."]}}